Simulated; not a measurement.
{"material": "amorphous Y₇₂Al₁₅Hf₁₃ oxide", "nominal_atomic_percent": {"Al": 5.85, "Hf": 5.07, "O": 61.01, "Y": 28.07}, "how_its_cells_were_made": "The learned potential PET-MAD-S 1.6 cooled 6 melts of about 100 atoms (starting temperature 3600 to 4200 K) at 78 to 270 K/ps, with its pressure corrected to DFT's, to 45% of their starting temperature, and then to 300 K in a few ps. VASP, in r²SCAN+rVV10 without spin, then relaxed each glass's atoms and volume at 0 K. Springs kept the hot anions from pairing. So fast a quench leaves more disorder than a real glass has, and the composition may really crystallise or unmix.", "cell": "Number 5 of 6. One cell's values scatter about the glass's.", "atoms_in_the_cell": {"Al": 6, "Hf": 5, "O": 61, "Y": 28}, "structure": {"method": "A learned potential's quench, last relaxed in r²SCAN+rVV10 by our DFT code.", "cubic_cell_side_angstrom": 11.079, "positions_angstrom": {"Al": [[5.25, 2.07, 1.14], [5.16, 7.21, 4.08], [8.04, 8.88, 7.27], [0.4, 7.41, 4.31], [7.24, 11.04, 5.2], [0.17, 2.22, 5.92]], "Hf": [[9.66, 4.8, 1.59], [8.32, 6.84, 3.57], [6.26, 2.24, 6.97], [2.77, 9.16, 3.89], [10.22, 1.78, 1.13]], "O": [[8.39, 6.64, 1.44], [4.68, 6.57, 8.24], [0.7, 6.84, 8.44], [9.54, 2.93, 2.81], [6.37, 8.43, 7.18], [8.7, 7.35, 7.87], [6.81, 10.82, 3.57], [0.01, 10.46, 8.23], [4.73, 2.6, 5.62], [8.24, 3.73, 0.55], [0.09, 3.63, 0.76], [8.43, 9.96, 8.55], [10.25, 8.81, 10.78], [0.95, 1.15, 0.89], [7.84, 1.7, 5.2], [10.74, 0.6, 5.47], [1.78, 2.34, 5.29], [0.94, 8.99, 5.08], [7.2, 5.53, 9.57], [10.49, 6.09, 0.15], [9.96, 8.14, 3.56], [4.28, 9.16, 0.41], [7.35, 3.94, 6.87], [7.07, 8.91, 10.94], [9.37, 0.31, 2.23], [7.73, 4.88, 3.11], [4.91, 2.88, 8.35], [2.61, 5.15, 0.14], [3.03, 4.88, 5.51], [2.15, 10.74, 9.93], [8.5, 9.96, 5.87], [0.75, 6.33, 5.62], [5.77, 5.94, 5.22], [5.48, 2.45, 2.86], [5.25, 3.56, 0.24], [10.06, 4.52, 8.72], [8.67, 6.1, 5.41], [5.05, 6.49, 11.04], [2.22, 2.72, 9.73], [1.11, 9.83, 2.62], [5.99, 0.25, 6.35], [9.57, 1.39, 10.36], [7.6, 1.62, 8.42], [2.81, 3.38, 3.03], [3.96, 8.0, 5.31], [2.66, 8.91, 7.72], [10.61, 3.81, 5.56], [6.73, 7.98, 3.54], [2.9, 0.9, 7.57], [3.21, 10.61, 5.25], [11.03, 2.03, 7.62], [2.54, 4.89, 8.26], [3.76, 10.71, 2.78], [4.92, 5.86, 2.68], [3.75, 1.34, 0.65], [5.39, 10.5, 9.07], [1.81, 8.19, 0.3], [1.74, 7.24, 3.13], [10.58, 5.71, 3.16], [6.52, 0.84, 0.9], [4.28, 8.26, 2.87]], "Y": [[8.28, 3.61, 9.41], [0.85, 5.03, 9.81], [3.61, 1.4, 4.07], [1.49, 10.58, 6.64], [3.39, 6.95, 1.29], [10.4, 10.29, 3.83], [1.29, 4.52, 4.27], [0.66, 1.19, 9.51], [3.9, 0.99, 9.47], [4.31, 4.85, 9.66], [8.57, 3.91, 4.89], [2.31, 3.07, 0.89], [2.71, 6.69, 6.96], [7.42, 11.0, 10.09], [6.64, 6.17, 7.23], [2.49, 10.43, 0.96], [8.7, 7.42, 10.28], [9.37, 0.47, 7.41], [4.58, 9.71, 6.85], [7.59, 1.6, 2.78], [5.26, 8.32, 9.79], [5.8, 9.6, 1.96], [6.49, 5.24, 1.07], [0.02, 7.83, 1.42], [10.24, 5.94, 7.1], [2.97, 3.1, 7.09], [0.98, 8.81, 9.4], [4.72, 4.32, 4.17]]}}, "density": {"method": "The volume that VASP's r²SCAN+rVV10 gave after the learned potential's quench.", "known_error": "It was 4% from the measured density (root mean square) in 45 oxide glasses and dense films.", "g_per_cm3": 5.52}, "thermal_conductivity": {"method": "Calculated by the harmonic theory of Allen and Feldman, in r²SCAN+rVV10 without spin, by our plane-wave PAW DFT code. That relaxed the cell's atoms again at its volume, to 0.003 eV/Å, and found its force constants by perturbation theory, at 500 eV and Γ. They were interpolated to 4×4×4 wavevectors, with the long-ranged forces of the Born charges. A mode's diffusivity sums its couplings to the others by the heat flux, and we gave that sum's delta function a Gaussian's standard deviation of 1.1 meV, which is four spacings of the lower half of the modes. The modes have Bose–Einstein statistics, and the structure is frozen at every temperature. Anharmonicity, the long free paths of sound waves, any electrons' heat and a film's interfaces are left out.", "known_error": "It usually reads low, and it failed its check on films. For about 55 bulk oxide glasses at room temperature, it gave a median 0.8 of the measured value, and 0.65 to 1.1 for eight in ten. About a quarter of those were measured as diffusivities, which we multiplied by our own heat capacities. For 19 oxide and nitride films the median was 0.8 too, but that range was 0.5 to 1.6, and it predicted the changes between one laboratory's films no better than assuming none. In–Zn and In–Ga–Zn oxides read 0.45 to 0.75, and no oxide of Hf or Zr could be checked. Other temperatures are nearly unchecked, and the cold values can be much lower still, as Si₃N₄'s was at 100 K.", "cautions": ["Some of these results are doubtful; see the notes after them."], "at_300_k_w_per_m_k": 0.888, "along_x_y_and_z_at_300_k_w_per_m_k": [0.879, 0.899, 0.887], "by_temperature_w_per_m_k": {"100 K": 0.459, "150 K": 0.634, "200 K": 0.753, "250 K": 0.833, "300 K": 0.888, "400 K": 0.954, "500 K": 0.989, "600 K": 1.01}, "notes_on_the_results": {"cautions": ["In this cell, the Bragg reflections are near or over our limit for a glass, so there may be some crystalline order.", "In this cell, some interpolated modes away from Γ are imaginary, and are left out."]}}, "dielectric_response": {"method": "Perturbation theory in r²SCAN+rVV10 by our DFT code, on a shifted 2×2×2 mesh, with the ions' part from the harmonic modes at Γ. One soft mode can dominate that part in a cell.", "known_error": "These weren't themselves checked against measurements. In 356 oxide cells both constants were a median 2% above those of a method in VASP, whose static constant erred by about 25% against measured oxides. That one was 1.6 to 1.8 times too high for five of nine films with much La or Zr, and only 0.4 to 0.6 of the four highest measured constants, those of Nb₂O₅, SrTa₂O₆, LaLuO₃ and a bismuth borate.", "electronic_dielectric_constant": 3.82, "static_dielectric_constant": 25.7, "mean_born_charges_e": {"Al": 2.69, "Hf": 4.46, "O": -2.34, "Y": 3.73}}, "notes_on_the_results": {"remarks": ["1 of the 6 melts showed Bragg peaks at first, and ended amorphous only when cooled again, faster."]}, "run_times": ["r²SCAN+rVV10 relaxation, perturbation theory with a field and Allen–Feldman sums in our DFT code (100 atoms): 556 s on 16 vCPUs (AMD EPYC)."]}